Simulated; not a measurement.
{"formula": "CaSnO3", "space_group": "Pnma", "property": "the elastic constants, and the bulk, shear and Young's moduli", "method": {"name": "small strains, starting from the crystal as relaxed in LAK", "program": "VASP 6.6.1", "run_in": "LAK", "as_run": ["VASP strained the relaxed crystal, in LAK."], "in_general": "The cell is strained slightly along each independent direction, its atoms are relaxed, and the elastic constants are read from the stresses, in the ground state's own method and magnetic order. The moduli are Hill's means for a dense polycrystal at 0 K. They say how a perfect crystal gives at first, and nothing of when it yields or breaks. Our DFT code, VASP or ABINIT gives the forces and stresses, and our own scripts fit the constants to them. Outside our DFT code they also relax the atoms, and they correct VASP's stress for its cutoff."}, "notes": ["VASP strained the relaxed crystal, in LAK."], "structure": {"cell": {"a": 5.726, "b": 7.954, "c": 5.553}, "sites": [["Ca", "4c", 0.0535, 0.25, 0.4861], ["Sn", "4a", 0, 0, 0], ["O", "4c", 0.4595, 0.25, 0.6053], ["O", "8d", 0.2008, 0.5552, 0.6972]], "relaxed_in": "LAK", "starting_structure": "a measured one from the Crystallography Open Database"}, "values": {"bulk_modulus_in_GPa": 161, "shear_modulus_in_GPa": 87, "Young's_modulus_in_GPa": 222}, "notes_on_the_results": {"notes": ["Elastic constants in GPa (atoms relaxed under strains of about 1%, x along a and y in the plane of a and b): C₁₁ = 292, C₁₂ = 97.4, C₁₃ = 116, C₂₂ = 269, C₂₃ = 98.5, C₃₃ = 270, C₄₄ = 78.8, C₅₅ = 90.8, C₆₆ = 95.2.", "A polycrystal, by Hill's mean: bulk modulus 161 GPa, shear modulus 87.3 GPa, Young's modulus 222 GPa, Poisson's ratio 0.27."]}, "run_times": {"this_calculation": ["The learned potential PET-OMat, finite-difference Hessian to precondition DFT's relaxation, 7 runs (20 atoms): 8 to 11 s each on 4 vCPUs (Intel Xeon), summing to 63 s.", "VASP, LAK relaxation in a fixed cell for the elastic constants, 7 runs (20 atoms, 72 k-points): from 6.5 min to 14 min (both of those: 3 steps) on 16 vCPUs (AMD EPYC), summing to 69 min.", "Together these used 19 vCPU-hours."]}}